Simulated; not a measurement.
{"formula": "FrCuZrS3", "space_group": "Cmcm", "property": "refractive index and optical absorption", "method": {"name": "r²SCAN by independent particles, moved to HSE06's gap, without excitons, local fields, phonons or spin–orbit coupling", "program": "dft", "known_error": "In our tests on 54 crystals with direct gaps over 1.2 eV, it missed the refractive index measured below the gap by 3% on average, while Abbe numbers were about a quarter too high, and absorption near the edge was often only half the measured."}, "notes": ["The onsets share the error of HSE06's gap. In our tests on nine compounds of Cu with an early transition metal, HSE06 was usually too wide, by 0.3 eV on average, and in two such oxides of Ag it was within 0.25.", "The remaining notes are on the crystal's structure and ground state.", "Nearly all the compounds of Fr from which the hull is built are copies of like elements' compounds, so a missing competing phase is likelier than usual.", "r²SCAN puts Cu's and Ag's filled d levels too high, so such a compound's gap is typically 0.6 to 1.1 eV too narrow, and can close."], "caution": "Some of these results are doubtful; see the notes after them.", "values": {"refractive_index_at_long_wavelengths": 2.59, "electronic_permittivity": 6.7, "refractive_index_at_589_nm": 2.96, "refractive_index_at_589_nm_by_polarisation": {"along a": 2.95, "along b": 2.61, "along c": 3.29}, "birefringence_at_long_wavelengths": 0.393, "birefringence_at_589_nm": 0.681, "abbe_number": null, "onset_of_direct_absorption_at_1_per_μm_eV": 1.57, "onset_above_band_gap_eV": 0.05, "onset_of_direct_absorption_at_10_per_μm_eV": 2.62, "direct_absorption_at_589_nm_per_μm": 2.3, "efficiency_of_an_ideal_solar_cell_0.5_μm_thick_by_direct_absorption_percent": 27.5}, "structure": {"cell": {"a": 3.804, "b": 15.845, "c": 9.867}, "sites": [["Fr", "4c", 0, 0.2582, 0.25], ["Cu", "4c", 0, 0.533, 0.25], ["Zr", "4a", 0, 0, 0], ["S", "4c", 0, 0.9473, 0.25], ["S", "8f", 0, 0.3927, 0.552]], "relaxed_in": "r²SCAN", "starting_structure": "a guess, made by putting other elements into another crystal's structure, with its cell estimated from like compounds, by learned potentials and a fit to DFT's volumes"}, "ground_state": {"method": "r²SCAN", "program": "dft", "energy_above_hull_meV_per_atom": 0, "magnetic_order": "none"}, "notes_on_the_results": {"notes": ["Every transition is moved up by 0.65 eV, which makes the least direct gap 1.52 eV, as in HSE06. That is also its band gap.", "The transition across r²SCAN's least direct gap, at Γ, is weak: its Kane energy 2|p|²/m is 0.10 eV, as a mean over polarisations (0.29 along a, 0.00 along b and 0.00 along c). The first transition at that point whose mean Kane energy is 1 eV or more lies 1.28 eV higher.", "Some polarisation reaches 1 per μm at 1.54 eV, and at 2.15 eV all of them do, a spread of 0.61 eV. By axis, it is first reached at 1.54 eV along a, 2.06 eV along b and 2.15 eV along c.", "Up to 9 eV, the mean ε₂, smoothed by 0.1 eV, has peaks of 11 at 3.4 eV and 7.2 at 6.4 eV.", "Light of 589 nm lies above the direct gap, so the index there is the real part of a complex one, which we haven't tested and which can change fast with the wavelength. The mean index rises by 0.3114 from 656 to 486 nm, for an Abbe number of 6.3, which doesn't count, since the crystal absorbs at or near those wavelengths.", "Sunlight (AM1.5G) offers 28.4 mA/cm² above the band gap of 1.52 eV, of which a film 500 nm thick on a mirror, with no reflection at its front, absorbs 24.6. With only the radiative loss of a perfect absorber with that gap, a film's efficiency would be 27.5%."]}, "run_times": {"this_property": ["HSE06 single point with band energies (12 atoms, 81 k-points, bands at 5 k-points): 35 s on 32 vCPUs (Intel Xeon).", "r²SCAN single point with independent-particle optics, 2 runs (12 atoms, 120 k-points): 42 s (1 k-point for the optics, 29 empty bands) and 12 min (65 empty bands, k·p interpolation between the k-points) on 4 vCPUs (Intel Xeon).", "Together these used 69 vCPU-minutes."]}}